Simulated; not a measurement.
{"formula": "BaSb2F12", "space_group": "P-1", "property": "Bader charges", "method": {"name": "r²SCAN+rVV10, with Bader's analysis of the density", "program": "our DFT code", "known_error": "In our tests on over 100 crystals, our DFT code's and VASP's mean charges of an element differed by 0.01 e in the median, and by about 0.3 e at most, in perchlorates, where our DFT code's match a calculation with all the electrons."}, "notes": ["Sites are numbered by element in the order of the structure's list, and are given only where an element's atoms differ by 0.05 e or more.", "A Bader charge is not an oxidation state: in a salt it's usually smaller, and in an alloy it also counts how the atoms share the space.", "Our own script averages the atoms' charges, and gives any maximum of the density on a bond between two like atoms of a non-metal or metalloid to those atoms.", "The values leave out spin–orbit coupling.", "The remaining notes are on the crystal's structure and ground state.", "The gap of a halide in r²SCAN+rVV10 is typically 25 to 35% too narrow, by our tests."], "values": {"mean_charges_e": {"Ba": 1.79, "Sb": 3.39, "F": -0.72}, "charges_of_unlike_sites_e": {"F1": -0.75, "F2": -0.71, "F3": -0.67, "F4": -0.69, "F5": -0.72, "F6": -0.75}, "mean_basin_volumes_Å3": {"Ba": 22.9, "Sb": 8.2, "F": 14.0}}, "structure": {"cell": {"a": 4.916, "b": 4.923, "c": 8.864, "alpha": 101.96, "beta": 91.98, "gamma": 96.95}, "sites": [["Ba", "1a", 0, 0, 0], ["Sb", "2i", 0.4023, 0.3105, 0.7181], ["F", "2i", 0.1253, 0.4637, 0.8501], ["F", "2i", 0.1724, 0.9657, 0.7027], ["F", "2i", 0.2405, 0.4017, 0.547], ["F", "2i", 0.3116, 0.8524, 0.3812], ["F", "2i", 0.3781, 0.336, 0.2176], ["F", "2i", 0.4593, 0.7797, 0.092]], "relaxed_in": "r²SCAN+rVV10", "starting_structure": "a calculated one from the Materials Project"}, "ground_state": {"method": "r²SCAN+rVV10", "program": "our DFT code", "energy_above_hull_meV_per_atom": 0, "magnetic_order": "none"}, "notes_on_the_results": {"notes": ["The remaining notes are on the crystal's structure and ground state.", "The crystal's relaxation began in space group P1 with 15 atoms in the primitive cell, and ended within 0.03 Å of the higher symmetry of space group P-1."]}, "run_times": {"this_property": ["Our DFT code, r²SCAN+rVV10 single point with Bader charges (15 atoms, 192 k-points): 15 s on 16 vCPUs (AMD EPYC)."]}}